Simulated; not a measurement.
{"material": "amorphous Ni₈₂P₁₃Al₅", "nominal_atomic_percent": {"Al": 5.0, "Ni": 82.0, "P": 13.0}, "how_its_cells_were_made": "The learned potential PET-MAD-S 1.6 cooled 6 melts of about 100 atoms (starting temperature 1500 to 1700 K) at 17 to 19 K/ps, with its pressure corrected to DFT's, to 45% of their starting temperature, and then to 300 K in a few ps. VASP, in r²SCAN at one k-point, with collinear spin from a ferromagnetic start, then relaxed each glass's atoms and volume at 0 K. So fast a quench leaves more disorder than a real glass has, and the composition may really crystallise or unmix.", "cell": "Number 5 of 6. One cell's values scatter about the glass's.", "atoms_in_the_cell": {"Al": 5, "Ni": 82, "P": 13}, "structure": {"method": "A learned potential's quench, relaxed in r²SCAN by VASP.", "cubic_cell_side_angstrom": 10.275, "positions_angstrom": {"Al": [[9.02, 0.78, 1.81], [3.49, 5.72, 7.52], [9.14, 4.61, 2.43], [10.17, 8.68, 5.03], [3.15, 2.09, 6.8]], "Ni": [[8.03, 8.69, 1.55], [3.05, 9.25, 0.76], [0.57, 0.71, 3.65], [8.38, 10.24, 3.9], [9.73, 5.35, 8.1], [0.66, 6.21, 5.95], [4.4, 0.15, 6.56], [2.22, 3.22, 3.42], [7.58, 6.5, 2.48], [3.38, 1.18, 4.48], [1.84, 10.25, 5.72], [5.36, 8.55, 1.18], [2.87, 3.36, 8.76], [5.91, 0.27, 4.63], [4.58, 9.5, 9.04], [6.73, 7.7, 7.51], [3.1, 6.85, 0.67], [7.8, 4.62, 4.33], [5.66, 5.78, 6.32], [6.44, 4.25, 2.3], [2.07, 8.05, 6.46], [7.65, 1.52, 5.87], [9.13, 7.43, 6.93], [8.22, 2.9, 1.11], [7.7, 9.25, 5.86], [6.42, 8.52, 3.45], [8.46, 3.42, 8.9], [4.68, 2.59, 3.14], [8.75, 7.35, 9.37], [7.22, 1.16, 9.97], [3.63, 6.6, 5.22], [1.25, 2.26, 5.29], [3.9, 8.94, 4.85], [6.25, 3.48, 9.83], [9.67, 6.59, 3.72], [5.73, 6.21, 3.9], [1.84, 3.22, 0.67], [7.04, 2.23, 3.6], [1.61, 4.14, 6.8], [9.82, 0.66, 5.84], [4.38, 5.04, 9.64], [4.88, 0.61, 0.63], [3.91, 7.61, 2.84], [2.58, 9.97, 7.97], [1.7, 5.5, 9.33], [1.36, 5.38, 2.28], [6.74, 5.52, 8.53], [4.47, 10.06, 2.81], [9.76, 6.74, 1.26], [8.79, 1.09, 8.01], [2.24, 9.48, 3.15], [10.11, 1.93, 10.04], [5.16, 7.21, 9.33], [7.87, 5.21, 0.33], [5.4, 2.29, 5.8], [9.21, 9.82, 9.97], [1.7, 7.32, 4.01], [4.41, 8.06, 7.1], [2.75, 1.2, 9.91], [9.22, 2.31, 4.19], [2.8, 1.35, 2.09], [7.76, 6.96, 5.03], [0.23, 2.65, 2.21], [0.21, 9.33, 7.65], [10.09, 4.43, 0.28], [6.86, 9.08, 9.66], [6.47, 0.15, 7.63], [0.96, 0.2, 1.24], [0.97, 1.64, 7.75], [0.09, 4.32, 4.5], [3.74, 4.12, 5.53], [5.05, 3.83, 7.68], [2.81, 7.69, 8.78], [4.77, 1.62, 8.62], [3.87, 5.01, 3.16], [5.31, 6.1, 1.38], [10.11, 8.82, 2.62], [9.57, 3.14, 6.62], [0.83, 8.23, 10.06], [6.7, 0.28, 2.15], [4.21, 2.92, 0.67], [7.25, 3.95, 6.61]], "P": [[3.21, 4.77, 1.16], [8.28, 9.19, 8.01], [6.16, 2.25, 1.43], [1.52, 7.69, 1.86], [6.97, 7.13, 0.38], [2.08, 5.16, 4.54], [8.94, 5.29, 6.02], [5.71, 4.06, 4.52], [5.82, 7.91, 5.46], [0.59, 3.55, 8.72], [0.98, 0.12, 9.38], [0.79, 7.13, 8.09], [6.8, 2.28, 7.95]]}}, "density": {"method": "The volume that VASP's r²SCAN gave after the learned potential's quench.", "known_error": "Against 31 measured amorphous metals it was 3% high on average, and its root-mean-square error in a change was 9%.", "g_per_cm3": 8.19}}